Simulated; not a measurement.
{"formula": "MgTiIn2", "space_group": "P4/mmm", "property": "plasma frequency and Fermi velocity", "method": {"name": "r²SCAN", "program": "The DFT code and BoltzTraP2 26.3.1", "known_error": "In our tests on 28 metals, its plasma frequencies missed the measured ones by 13% in the median and were mostly too high, most of all in the magnets Fe and FeSn, at 1.7 and 2.6 times the measured."}, "notes": ["BoltzTraP2 interpolated the bands from 4025 irreducible k-points. The sums over the Fermi surface are at 300 K, without spin–orbit coupling, averaged over magnetic domains. The plasma frequency is Drude's, unscreened. All electrons are taken to have one mean free path λ, which isn't calculated. Correlations that make electrons heavier are left out.", "These are the figures of the magnetic order that is given, and can change much with that order.", "The remaining notes are on the crystal's structure and ground state.", "r²SCAN can give a metal moments that are too large, or that the real one lacks, and can choose the wrong order."], "caution": "The crystal's structure or ground state is in some doubt; see the notes after the results.", "structure": {"cell": {"a": 3.058, "c": 8.869}, "sites": [["Mg", "1a", 0, 0, 0], ["Ti", "1b", 0, 0, 0.5], ["In", "2h", 0.5, 0.5, 0.2604]], "relaxed_in": "r²SCAN", "starting_structure": "a calculated one from the Alexandria database"}, "values": {"plasma_frequency_eV": 3.45, "rms_fermi_velocity_1e5_m_per_s": 4.41, "resistivity_times_mean_free_path_1e-16_ohm_m2": 20.3, "lowest_plasma_frequency_eV": 3.09, "highest_plasma_frequency_eV": 3.62, "resistivity_times_mean_free_path_along_best_axis_1e-16_ohm_m2": 18.9, "resistivity_times_mean_free_path_along_worst_axis_1e-16_ohm_m2": 24.0}, "ground_state": {"method": "r²SCAN", "program": "dft", "energy_above_hull_meV_per_atom": 67, "magnetic_order": "antiferromagnetic"}, "notes_on_the_results": {"notes": ["The plasma frequency is 3.62 eV in the ab plane and 3.09 along c, with a root mean square of 3.45. On their own k-mesh, these sums have 0.49 states per eV and atom at the Fermi level.", "The resistivity times λ is 18.9 × 10⁻¹⁶ Ω m² in the ab plane and 24.0 along c, with a harmonic mean of 20.3.", "The remaining notes are on the crystal's structure and ground state.", "The crystal lies 67 meV per atom above another structure of this formula, one from Alexandria in space group P4/mmm too but with its atoms arranged differently."]}, "run_times": {"this_property": ["r²SCAN single point with band energies, 12 runs (8 atoms, 528 k-points, spin-polarised): from 18 s (bands at 84 k-points) to 62 s (bands at 1,341 k-points) on 16 vCPUs (Intel Xeon), summing to 6.7 min.", "BoltzTraP2, band interpolation and Boltzmann transport, 4 runs (8 atoms, 10 bands): from 7 s (84 irreducible k-points) to 21 s (1,476 irreducible k-points) on 4 vCPUs (AMD EPYC), summing to 47 s.", "BoltzTraP2, band interpolation and Boltzmann transport (8 atoms, 10 bands, 4,025 irreducible k-points): 52 s on 32 vCPUs (Intel Xeon).", "Together these used 2.3 vCPU-hours."]}}